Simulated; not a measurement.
{"formula": "V6CrFe", "space_group": "Cmmm", "property": "electric field gradients and quadrupole couplings", "method": {"name": "r²SCAN", "program": "dft", "known_error": "In our tests on 74 crystals, none a known magnet or with a U, 83 quadrupole couplings lay typically 10% from the measured ones, but small ones can be far off, and in four salts with nearly degenerate d orbitals Fe's Mössbauer splittings were mostly 1.6 to 3 times too large."}, "notes": ["The gradients are for atoms at rest. Vzz is the tensor's principal value of largest size. A coupling is the size of eQVzz/h, for the isotope's tabulated quadrupole moment Q (Stone, IAEA, INDC(NDS)-0833, 2021). A site's number counts its element's sites in the structure's order.", "The gradients are those of the magnetic state, whose order, uneven filling of the orbitals or slight distortion can give a site a gradient or an asymmetry that the structure's symmetry forbids. Where it makes a site's atoms differ, the largest is given. An NQR line leaves out the hyperfine field of that order, which would split it.", "The remaining notes are on the crystal's structure and ground state.", "r²SCAN puts the magnetic metals Cr, Fe and Co too low in energy beside many of their compounds, so one that has been made can seem unstable, most of all where that element is among its competing phases.", "r²SCAN can give a metal moments that are too large, or that the real one lacks, and can choose the wrong order."], "caution": "Some of these results are doubtful; see the notes after them.", "structure": {"cell": {"a": 5.859, "b": 8.082, "c": 4.293}, "sites": [["V", "4e", 0.25, 0.25, 0], ["V", "4h", 0.2503, 0, 0.5], ["V", "4j", 0, 0.2481, 0.5], ["Cr", "2a", 0, 0, 0], ["Fe", "2b", 0.5, 0, 0]], "relaxed_in": "r²SCAN", "starting_structure": "a calculated one from the Alexandria database"}, "values": {"sites": {"V1": {"Vzz_1e21_V_per_m2": 0.5, "asymmetry": 0.18, "Vzz_axis": "at 20° to its shortest bond (to Fe)", "isotope": "51V", "quadrupole_coupling_size_MHz": 0.627, "highest_NQR_line_MHz": 0.134}, "V2": {"Vzz_1e21_V_per_m2": 0.83, "asymmetry": 0.21, "Vzz_axis": "along b", "isotope": "51V", "quadrupole_coupling_size_MHz": 1.05, "highest_NQR_line_MHz": 0.223}, "V3": {"Vzz_1e21_V_per_m2": -1.68, "asymmetry": 0.46, "Vzz_axis": "along a", "isotope": "51V", "quadrupole_coupling_size_MHz": 2.11, "highest_NQR_line_MHz": 0.443}, "Cr": {"Vzz_1e21_V_per_m2": 3.5, "asymmetry": 0.07, "isotope": "53Cr", "quadrupole_coupling_size_MHz": 12.7, "highest_NQR_line_MHz": 6.35}, "Fe": {"Vzz_1e21_V_per_m2": 0.84, "asymmetry": 0.73}}}, "ground_state": {"method": "r²SCAN", "program": "dft", "energy_above_hull_meV_per_atom": 20, "magnetic_order": "antiferromagnetic"}, "notes_on_the_results": {"notes": ["At V1, a coarser mesh of k-points changes the gradient by 7%.", "By Löwdin's projections, V1's d orbitals hold 3.98 electrons, and dxy + dx²−y² − (dxz + dyz)/2 − dz² is +0.11, with z along the axis of Vzz; V2's d orbitals hold 4.02 electrons, and dxy + dx²−y² − (dxz + dyz)/2 − dz² is −0.19, with z along the axis of Vzz; V3's d orbitals hold 4.07 electrons, and dxy + dx²−y² − (dxz + dyz)/2 − dz² is −0.02, with z along the axis of Vzz. These counts move charge from anions to cations, so they compare only between sites with like neighbours, and to about 0.03 electron. A positive imbalance makes Vzz more positive, but uneven p orbitals, which aren't counted, often outweigh it.", "At Cr and Fe, a coarser mesh of k-points may change the gradient by up to a quarter, or by 0.04 × 10²¹ V/m² where it is small."]}, "run_times": {"this_property": ["r²SCAN single point with electric field gradients, 2 runs (16 atoms, spin-polarised): 33 s (500 k-points) and 72 s (960 k-points) on 16 vCPUs (AMD EPYC).", "r²SCAN single point (16 atoms, 420 k-points, spin-polarised): 43 s on 16 vCPUs (AMD EPYC).", "Together these used 39 vCPU-minutes."]}}